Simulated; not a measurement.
{"reaction": "[Al(H₂O)₆]³⁺ + CH₄N₂O ⇌ [Al(CH₄N₂O)(H₂O)₅]³⁺ + H₂O", "what": "Binding of CH₄N₂O, to give Al(III) with 1 × urea, at a net charge of +3", "ligand": {"name": "urea", "as_a_neutral_molecule": "CH₄N₂O", "SMILES_without_its_movable_protons,_and_with_its_donors_numbered": "[NH2:2]C([NH2:3])=[O:1]"}, "about": "An equilibrium in water at 25 °C and infinite dilution, of the sort that decides what wet etches, cleans and polishes dissolve and keep in solution. A complex here has one central atom, and is given in its lowest form found, with whatever number of bound waters that has. Ions and ligands are crossed to fill series, so many of these species would really precipitate, polymerise or react further, or form too slowly to be seen, and none of that is considered.", "series": ["Binding of CH₄N₂O, to give M(III) with 1 × urea, at a net charge of +3", "Binding of L, with a charge of 0, to give Al(III) with 1 × L, at a net charge of +3", "Binding of CH₄N₂O, to give Al(III) with n × urea, at a net charge of +3"], "method": {"solvent": "There are two models of the water, both inside a continuum. The fuller one gives each solute 12 explicit outer waters, beyond any that are bound to its centre. The other has no outer waters. The continuum has no hydrogen bonds, and hydrates small or highly charged ions too weakly, so without outer waters a reaction that neutralises charge is often too favourable by many powers of ten.", "structures": "The learned potential OrbMol-v2, with a cheap continuum and corrections from DFT, searched the number of bound waters, the donors, the protons' places, the shape and the conformation. The lowest forms were then relaxed in B3LYP-D4 by PySCF, in C-PCM water with SMD's radii, with def2-SVP on H to F, def2-TZVP on heavier atoms (less the main groups' f functions), and diffuse functions on N, chalcogens and halogens. They were ranked by their free energy in ωB97M-V, the main method, less 8 kJ/mol for each bound water, which is our estimate of its gain from outer waters. The lowest was given outer waters, as were any close second and any likely form with one or two more bound waters, which may last only among outer ones. The lowest of those was then taken, by that method and the potential's vibrations, or by DFT's own where those were in doubt. It's used in every method. The model with no outer waters uses the form from which that cluster was begun, which needn't be its own lowest. Except under its clusters, a species is described below as it is with no outer waters.", "outer_waters": "The learned potential searched about 250 arrangements of the outer waters on that form, and B3LYP-D4 relaxed the whole of the likeliest cluster in which the solute keeps its protons and ligands. Its vibrations are from one-sided differences of DFT's forces, less the potential's estimate of their anharmonic error. A solute X has the chemical potential of X(H₂O)₁₂, less that of (H₂O)₁₂ at a twelfth of the liquid's concentration. One minimum so stands for the liquid's many arrangements. Bound waters may come off as it relaxes, which leaves more than 12 outer ones, and those further ones are subtracted at water's own chemical potential. The solute's conformation isn't searched again among the waters, so it may keep an inner hydrogen bond that they would really open. A free ligand, or an ion with only water's ligands, usually has the mean of two or three independent searches. Any CCSD(T) value with outer waters is ωB97M-V's, plus what CCSD(T) changes in the reaction without them, in which each proton is for this counted as H₃O⁺ less H₂O. There is none if a species has another form among the waters.", "free_energies": "All methods share the terms for nuclear motion: a rigid rotor with B3LYP-D4's unscaled harmonic vibrations, from differences of its forces, with Grimme's free-rotor entropy for modes under about 100 cm⁻¹. Small imaginary wavenumbers, which waters' nearly free turns often give, count as real. The terms include the spin's multiplicity and the symmetry number, which for a complex and its clusters is that of its donors on the nearest ideal polyhedron, halved if it's chiral and its ligand isn't. A linear complex has the whole molecule's, if that is larger. Other forms, conformers and orbital degeneracy aren't counted. Solutes are at 1 mol/L, and water is the pure liquid.", "energies": "Final energies are single points by PySCF, in the def2-TZVPD basis with density fitting, in SMD's continuum of water at 25 °C, with SMD18's radii for Br and I and at least 2 Å for each metal. Elements past Kr have def2's scalar-relativistic core potentials, and there is no other relativity, no spin–orbit coupling and no counterpoise correction. The second continuum is C-PCM, with 1.2 times the van der Waals radii (1.32 Å for H, and at least 2.4 Å for metals) and no surface tensions. The values in a vacuum are on the same structures. There most ions with two or more negative charges don't bind their last electrons, which only the basis holds in. CCSD(T) is a composite estimate of its basis limit in a vacuum, with ωB97M-V's solvation energy added: Hartree–Fock in quadruple zeta, MP2's correlation extrapolated from triple and quadruple zeta (both by PySCF), and Psi4's DLPNO-CCSD(T) less its local MP2 in triple zeta, with its normal cut-offs, but for a tight one on pairs and looser ones on triples. The bases are jun-cc-pV(n+d)Z for H, B to F and Al to Cl, cc-pwCVnZ for the d block, and aug-cc-pwCVnZ less its highest diffuse shell for the heavier p block, with core potentials from Cu on. The d block's outer cores and the heavier p block's d shells are correlated, and other cores are frozen. On 14 small reactions of ours, the local approximation was 0.014 eV (0.6% of their mean size) from canonical CCSD(T) on average, and at most 0.04 eV (3%), and bound every complex a little too weakly.", "water": "With outer waters, a water molecule's chemical potential is the step from (H₂O)₁₂ to (H₂O)₁₃, by the means of about 16 searches of each. Without them, it's that of one molecule in the continuum, at 55.34 mol/L.", "properties": "Charges, spins and Wiberg's bond orders are of ωB97M-V's orbitals in SMD, in intrinsic atomic orbitals that are built on the free atoms' Hartree–Fock orbitals. The frontier levels are that calculation's too, where the lowest empty one is often a diffuse state, and the dipole is about the centre of mass.", "tests": "Of 464 species that were searched again with twice the starts, 13 came out over 14 kJ/mol lower with outer waters, which is 2.5 powers of ten in a constant, and 13 as much higher. The largest fall was 25 kJ/mol. Of 925 searches of outer waters on ions that had several, 1 ended over 25 kJ/mol above their middle one, or the lower of two. Such a stray is left out, but wouldn't be noticed in a complex with a ligand, which nearly always has only one. In 189 reactions with no outer waters, ωB97M-V/def2-QZVPPD was 2.9 kJ/mol from the main method on average (4.2% of their free energies' mean size). In 189 reactions with no outer waters, ωB97M-V by Psi4 was 0.9 kJ/mol from the main method on average (1.3% of their free energies' mean size).", "runs": "The runs below include those on rival forms, whose warnings needn't apply to the forms that are used."}, "results": [{"model": "with 12 outer waters", "equation": "[Al(H₂O)₆]³⁺ + CH₄N₂O ⇌ [Al(CH₄N₂O)(H₂O)₅]³⁺ + H₂O", "known_error": "Against 553 binding constants that were measured, or follow from measured constants, ωB97M-V's values with 12 outer waters were 2.5 powers of ten off on average (50% of their mean size), with a mean error of +1.8. The other methods' average misses were: PBE0-D3(BJ) 3.3, r²SCAN-D4 2.9, CCSD(T) 2.5 (on 131). Between like-charged cases that differ only in the ion or the ligand, the 2741 changes were off by 67% of their measured mean size, and 92% of the 1754 of a power of ten or more had the right sign. Within one oxidation state, the 2708 changes were off by 67% of their measured mean size, and 92% of the 1736 of a power of ten or more had the right sign. The check of ωB97M-V, whose marks were 2 powers of ten, 50% and 85%, was missed. For the 270 with a ligand that we class, like this one, as binding by one donor, the mean error was +0.3, with a standard deviation of 1.9. For the 10 with this ion, the mean error was +3.8, with a standard deviation of 4.7. Too few have this case's charges or this ligand to give an error for those.", "scatter": "Independent searches of one solute's outer waters scatter by about 6 kJ/mol, which here is a standard deviation of about 1.3 in the value.", "log₁₀ K of binding": {"ωB97M-V": 0.6, "PBE0-D3(BJ)": 0.8, "r²SCAN-D4": 0.6, "CCSD(T)": 0.2}, "agreement": "The 4 methods agree in sign, and span 0.6. They share the structures and the model of the water, whose errors aren't in that spread."}, {"model": "with no outer waters", "equation": "[Al(H₂O)₆]³⁺ + CH₄N₂O ⇌ [Al(CH₄N₂O)(H₂O)₅]³⁺ + H₂O", "known_error": "Against 553 binding constants that were measured, or follow from measured constants, ωB97M-V's values with no outer waters were 9.3 powers of ten off on average (185% of their mean size), with a mean error of +9.3. The other methods' average misses were: PBE0-D3(BJ) 10.0, r²SCAN-D4 10.1, LC-ωPBE-D3(BJ) 10.4, CCSD(T) 9.1 (on 188). Between like-charged cases that differ only in the ion or the ligand, the 2741 changes were off by 121% of their measured mean size, and 93% of the 1754 of a power of ten or more had the right sign. Within one oxidation state, the 2708 changes were off by 120% of their measured mean size, and 93% of the 1736 of a power of ten or more had the right sign. The check of ωB97M-V, whose marks were 2 powers of ten, 50% and 85%, was missed. For the 270 with a ligand that we class, like this one, as binding by one donor, the mean error was +6.9, with a standard deviation of 5.1. For the 10 with this ion, the mean error was +20.4, with a standard deviation of 11.9. Too few have this case's charges or this ligand to give an error for those.", "log₁₀ K of binding": {"ωB97M-V": 2.9, "PBE0-D3(BJ)": 3.1, "r²SCAN-D4": 2.8, "LC-ωPBE-D3(BJ)": 3.1, "CCSD(T)": 2.6}, "agreement": "The 5 methods agree in sign, and span 0.5, or 17% of ωB97M-V's value. They share the structures and the model of the water, whose errors aren't in that spread.", "in_another_continuum": {"ωB97M-V in C-PCM": 5.5}}], "free_energy's_parts_kJ_per_mol": {"ωB97M-V energy in a vacuum": -228.6, "ωB97M-V SMD solvation": 193.4, "B3LYP-D4 nuclear motion, with spin and symmetry": 18.4, "total with no outer waters": -16.8, "ωB97M-V change to the model with outer waters": 13.5, "total with 12 outer waters": -3.2}, "species": [{"species": "[Al(H₂O)₆]³⁺", "spin": "singlet", "coordination_number": 6, "shape": "octahedral", "bonds_to_the_centre": [{"donor": "H₂O", "B3LYP-D4_lengths_Å": [1.901, 1.901, 1.902, 1.902, 1.902, 1.903], "ωB97M-V_bond_orders": [0.38, 0.38, 0.38, 0.38, 0.37, 0.38]}], "ωB97M-V_charges_e": {"Al": 1.6, "H₂O, on average": 0.23}, "most_positive_proton": {"on": "O", "ωB97M-V_charge_e": 0.462, "B3LYP-D4_bond_length_Å": 0.973}, "ωB97M-V_levels_eV": {"highest filled": -13.354, "lowest empty": 0.156}, "ωB97M-V_dipole_D": 2.11, "ωB97M-V_SMD_solvation_energy_kJ_per_mol": -1971.8, "CCSD_T1_diagnostic": 0.008, "B3LYP-D4_zero_point_energy_kJ_per_mol": 400.5, "B3LYP-D4_symmetric_stretch_of_the_bonds_to_the_centre_cm⁻¹": 475, "symmetry_number": 24, "searched": {"relaxations by the learned potential": 264, "constitutions ranked by DFT": 7, "forms that DFT began to relax": 2}, "its_clusters_with_outer_waters": [{"hydrogen_bonds_given_to_the_outer_waters": 12, "hydrogen_bonds_taken_from_them": 1, "ωB97M-V_charge_on_them_e": 1.05, "B3LYP-D4_bonds_to_the_centre_Å": {"H₂O": [1.897, 1.899, 1.904, 1.906, 1.91, 1.936]}, "ωB97M-V_chemical_potential_less_that_with_no_outer_waters_kJ_per_mol": -100.9}, {"hydrogen_bonds_given_to_the_outer_waters": 12, "hydrogen_bonds_taken_from_them": 1, "ωB97M-V_charge_on_them_e": 1.06, "B3LYP-D4_bonds_to_the_centre_Å": {"H₂O": [1.897, 1.903, 1.908, 1.912, 1.913, 1.917]}, "ωB97M-V_chemical_potential_less_that_with_no_outer_waters_kJ_per_mol": -102.1}, {"hydrogen_bonds_given_to_the_outer_waters": 12, "hydrogen_bonds_taken_from_them": 1, "ωB97M-V_charge_on_them_e": 1.04, "B3LYP-D4_bonds_to_the_centre_Å": {"H₂O": [1.903, 1.906, 1.907, 1.907, 1.916, 1.925]}, "ωB97M-V_chemical_potential_less_that_with_no_outer_waters_kJ_per_mol": -100.4}]}, {"species": "CH₄N₂O", "spin": "singlet", "most_positive_proton": {"on": "N", "ωB97M-V_charge_e": 0.345, "B3LYP-D4_bond_length_Å": 1.014}, "ωB97M-V_most_negative_donor's_charge_e": -0.74, "ωB97M-V_levels_eV": {"highest filled": -10.119, "lowest empty": 1.067}, "ωB97M-V_dipole_D": 6.55, "ωB97M-V_SMD_solvation_energy_kJ_per_mol": -63.9, "CCSD_T1_diagnostic": 0.0142, "B3LYP-D4_zero_point_energy_kJ_per_mol": 162.2, "symmetry_number": 2, "searched": {"relaxations by the learned potential": 132, "constitutions ranked by DFT": 1, "forms that DFT began to relax": 2}, "its_clusters_with_outer_waters": [{"hydrogen_bonds_given_to_the_outer_waters": 4, "hydrogen_bonds_taken_from_them": 3, "ωB97M-V_charge_on_them_e": -0.08, "ωB97M-V_chemical_potential_less_that_with_no_outer_waters_kJ_per_mol": 9.9}, {"hydrogen_bonds_given_to_the_outer_waters": 2, "hydrogen_bonds_taken_from_them": 3, "ωB97M-V_charge_on_them_e": -0.14, "ωB97M-V_chemical_potential_less_that_with_no_outer_waters_kJ_per_mol": 6.2}, {"hydrogen_bonds_given_to_the_outer_waters": 1, "hydrogen_bonds_taken_from_them": 3, "ωB97M-V_charge_on_them_e": -0.14, "ωB97M-V_chemical_potential_less_that_with_no_outer_waters_kJ_per_mol": 19.6}]}, {"species": "[Al(CH₄N₂O)(H₂O)₅]³⁺", "spin": "singlet", "coordination_number": 6, "shape": "octahedral", "opposite_each_other": ["H₂O and H₂O", "H₂O and H₂O", "H₂O and carbonyl O of CH₄N₂O"], "bonds_to_the_centre": [{"donor": "carbonyl O of CH₄N₂O", "B3LYP-D4_lengths_Å": [1.824], "ωB97M-V_bond_orders": [0.46]}, {"donor": "H₂O", "B3LYP-D4_lengths_Å": [1.907, 1.909, 1.92, 1.926, 1.933], "ωB97M-V_bond_orders": [0.38, 0.37, 0.36, 0.36, 0.35]}], "ωB97M-V_charges_e": {"Al": 1.55, "CH₄N₂O": 0.29, "H₂O, on average": 0.23}, "most_positive_proton": {"on": "O", "ωB97M-V_charge_e": 0.46, "B3LYP-D4_bond_length_Å": 0.973}, "ωB97M-V_levels_eV": {"highest filled": -10.696, "lowest empty": 0.225}, "ωB97M-V_dipole_D": 6.87, "ωB97M-V_SMD_solvation_energy_kJ_per_mol": -1811.5, "CCSD_T1_diagnostic": 0.0103, "B3LYP-D4_zero_point_energy_kJ_per_mol": 507.0, "symmetry_number": 4, "searched": {"relaxations by the learned potential": 176, "constitutions ranked by DFT": 12, "forms that DFT began to relax": 5}, "B3LYP-D4_harmonic_wavenumbers_cm⁻¹": "34 52 120 134 156 164 175 181 187 219 228 239 243 258 264 272 283 293 306 314 322 328 360 377 405 424 440 454 501 523 542 557 632 638 719 727 729 754 761 776 1048 1071 1153 1504 1560 1593 1594 1594 1606 1609 1632 1636 3540 3564 3670 3689 3718 3726 3727 3728 3732 3784 3795 3799 3800 3801", "B3LYP-D4_atoms_Å": "Al 0.000 0.000 0.000; N -2.265 -0.889 2.447; C -1.536 0.228 2.511; N -1.621 1.022 3.581; O -0.741 0.567 1.567; H -2.230 -1.455 1.604; H -2.904 -1.144 3.195; H -1.046 1.859 3.621; H -2.242 0.811 4.357; O 1.090 -1.270 0.920; O -1.084 1.243 -0.957; O 0.848 -0.529 -1.639; O 1.419 1.294 0.152; O -1.318 -1.375 -0.331; H 0.834 -1.608 1.795; H 1.560 -1.978 0.449; H -1.541 1.971 -0.502; H -0.867 1.536 -1.859; H 0.366 -0.986 -2.350; H 1.536 0.024 -2.049; H 1.207 2.241 0.081; H 2.072 1.198 0.867; H -1.039 -2.298 -0.464; H -2.046 -1.201 -0.954", "its_clusters_with_outer_waters": [{"hydrogen_bonds_given_to_the_outer_waters": 10, "hydrogen_bonds_taken_from_them": 2, "ωB97M-V_charge_on_them_e": 0.87, "B3LYP-D4_bonds_to_the_centre_Å": {"carbonyl O of CH₄N₂O": [1.873], "H₂O": [1.893, 1.901, 1.903, 1.929, 1.943]}, "ωB97M-V_chemical_potential_less_that_with_no_outer_waters_kJ_per_mol": -84.7}], "the_first_cluster's_B3LYP-D4_atoms_Å": "Al 0.000 0.000 0.000; N -2.454 -0.516 2.350; C -1.283 0.060 2.679; N -1.056 0.417 3.948; O -0.397 0.309 1.804; H -2.510 -0.943 1.424; H -3.087 -0.838 3.077; H -0.188 0.890 4.178; H -1.739 0.250 4.681; O 0.896 -1.580 0.563; O -0.960 1.583 -0.440; O 0.549 -0.234 -1.796; O 1.613 1.029 0.245; O -1.604 -1.038 -0.350; H 0.581 -2.062 1.378; H 1.223 -2.260 -0.083; H -1.787 1.801 0.076; H -1.141 1.836 -1.388; H -0.048 -0.710 -2.449; H 1.480 -0.520 -2.009; H 1.860 1.630 -0.512; H 1.674 1.577 1.083; H -1.433 -1.972 -0.656; H -2.224 -0.642 -1.024; O 2.983 -1.185 -2.299; H 3.540 -0.886 -1.533; H 3.470 -0.968 -3.107; O 0.098 -2.921 2.709; H 0.280 -2.427 3.524; H -0.864 -3.047 2.710; O -1.016 -1.545 -3.493; H -1.859 -1.080 -3.302; H -1.083 -2.363 -2.954; O -1.574 2.196 -2.952; H -0.728 2.132 -3.474; H -1.913 3.094 -3.093; O -3.168 2.163 0.936; H -3.941 2.254 0.359; H -3.347 1.369 1.470; O 4.059 -0.405 0.047; H 4.777 0.246 0.062; H 3.247 0.104 0.254; O -1.018 -3.426 -1.434; H -1.451 -4.276 -1.267; H -0.048 -3.583 -1.379; O -3.061 -0.030 -2.369; H -4.024 0.032 -2.448; H -2.692 0.841 -2.646; O 1.728 -3.367 -1.258; H 2.332 -4.062 -0.955; H 2.269 -2.736 -1.790; O 0.828 2.025 -4.164; H 1.001 1.112 -4.440; H 1.408 2.166 -3.382; O 1.804 2.440 2.477; H 2.425 3.184 2.418; H 0.952 2.845 2.706; O 2.330 2.558 -1.841; H 3.282 2.441 -1.996; H 2.224 3.506 -1.658"}], "run_times": ["a search by a learned potential (OrbMol-v2, with a cheap continuum), with single points by B3LYP-D4 in C-PCM water in PySCF, 3 runs (3 to 22 atoms): 18 to 154 s each on 8 vCPUs (AMD EPYC).", "relaxation of the likeliest forms by B3LYP-D4 in C-PCM water, in PySCF, 2 runs (19 to 24 atoms): 181 to 628 s each on 8 vCPUs (AMD EPYC).", "a search by a learned potential (OrbMol-v2, with a cheap continuum), with single points and forces by B3LYP-D4 in C-PCM water in PySCF, 2 runs (22 to 24 atoms): 209 to 604 s each on 8 vCPUs (AMD EPYC).", "relaxation of the likeliest forms by B3LYP-D4 in C-PCM water, in PySCF, 2 runs (3 to 8 atoms): 17 to 35 s each on 4 vCPUs (AMD EPYC).", "vibrations by B3LYP-D4 in C-PCM water, in PySCF, 2 runs (3 to 8 atoms): 5 to 46 s each on 4 vCPUs (AMD EPYC, Intel Xeon).", "def2-TZVPD single points in PySCF, in four functionals in SMD water, and in ωB97M-V also in C-PCM and a vacuum, 7 runs (3 to 24 atoms): 11 to 498 s each on 4 vCPUs (AMD EPYC).", "vibrations by B3LYP-D4 in C-PCM water, in PySCF, 2 runs (19 to 24 atoms): 289 to 462 s each on 16 vCPUs (AMD EPYC).", "a search of outer waters by a learned potential (OrbMol-v2, with a cheap continuum), 7 runs (44 to 60 atoms): 619 to 1,161 s each on 32 vCPUs (AMD EPYC, Intel Xeon).", "relaxation with outer waters by B3LYP-D4 in C-PCM water, in PySCF, 7 runs (44 to 60 atoms): 217 to 1,718 s each on 16 vCPUs (AMD EPYC).", "vibrations with outer waters by B3LYP-D4 in C-PCM water, in PySCF, 12 runs (44 to 60 atoms): 1,134 to 3,386 s each on 32 vCPUs (AMD EPYC, Intel Xeon).", "def2-TZVPD single points in PySCF, in three functionals in SMD water, 3 runs (55 atoms): 827 to 2,255 s each on 16 vCPUs (AMD EPYC).", "def2-TZVPD single points in PySCF, in three functionals in SMD water, 3 runs (44 atoms): 898 to 1,211 s each on 8 vCPUs (AMD EPYC, Intel Xeon).", "def2-TZVPD single points in PySCF, in three functionals in SMD water (60 atoms): 776 s on 32 vCPUs (Intel Xeon)."]}